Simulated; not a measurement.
{"series": "elimination from an adsorbed fragment, as the site's atoms change (reaction: SiCl₃* + H* → SiCl₂* + HCl(g); crystal: Si; face: (110); cover of the other sites: H; site: two bonded surface atoms)", "what_changes": "the site's atoms", "about": "These values are gathered from the members' own records, and the series may have further members that aren't given here. A pair of members is compared in the methods that have both. The methods disagree on it if two put it in opposite orders, each by more than any stated margin, and it's otherwise too close to tell if one is within that margin. Signs are counted likewise. A percentage is null where the mean size is within the margin. Agreement between methods doesn't show that they're right.", "quantities": [{"quantity": "the barrier from the lowest earlier minimum on the surface to the saddle, in eV", "methods_and_checks": ["Plane-wave PAW DFT on slabs in VASP 6.6.1, with no zero-point terms. A learned potential proposed the structures, r²SCAN+rVV10 converged them, and any other method is a single point on those. This sort of step hasn't been checked against measurements. Where 17 of our saddles' energies from the gas were set against experiments, mostly for small molecules on silicon and metals, r²SCAN+rVV10 was off by 0.38 eV on average (70% of their mean size), and too low in 16. On the same structures the error was 0.30 eV (55%) in rev-vdW-DF2, 0.28 eV (51%) in RPBE. These checks, and any counts of repeated searches, are from calculations in our DFT code, another code. On our DFT code's structures for 81 cases, VASP's barriers and energies differed from that code's by a mean 0.016 eV in r²SCAN+rVV10 (1.4% of their mean size), by 0.009 eV or less in HSE06-D3(BJ) and RPBE (under 1%), and by 0.031 eV in rev-vdW-DF2 (3%). In the 38 quickest of 64 cases that were repeated whole, r²SCAN+rVV10's values differed by a median 0.013 eV (1%). But three of those searches ended with another path or site, and had values up to fourfold, or 1.5 eV, apart. RPBE has no dispersion term, so can put a state that dispersion binds, as it does a large adsorbed molecule, far too high. The methods' agreement is therefore also counted without it. A value “on a cluster” is a hybrid's on the slab, corrected to the named method on a cluster that is cut from it, and so isn't independent of that hybrid's."], "members": [{"member": "at two bonded surface atoms (Ge–SiCl₃ and Ge–H)", "note": "Its own record lists a doubt. Its saddle is very loose, or another motion's.", "r²SCAN+rVV10": 2.67, "CCSD(T) on a cluster": 2.84, "HSE06-D3(BJ)": 2.6, "rev-vdW-DF2": 2.33, "RPBE": 2.23, "ωB97M-V on a cluster": 2.83}, {"member": "at two bonded surface atoms (Si–SiCl₃ and Si–H)", "r²SCAN+rVV10": 2.99, "CCSD(T) on a cluster": 3.37, "HSE06-D3(BJ)": 3.05, "rev-vdW-DF2": 2.82, "RPBE": 2.8, "ωB97M-V on a cluster": 3.35}], "agreement": {"margin": 0.03, "all methods but CCSD(T) on a cluster and RPBE and ωB97M-V on a cluster": {"on_each_member's_sign": {"agree": 2, "disagree": 0}, "on_each_pair's_order": {"agree": 1, "disagree": 0}}, "all methods": {"on_each_member's_sign": {"agree": 2, "disagree": 0}, "on_each_pair's_order": {"agree": 1, "disagree": 0}}, "HSE06-D3(BJ) against r²SCAN+rVV10": {"on_each_member's_sign": {"agree": 2, "disagree": 0}, "on_each_pair's_order": {"agree": 1, "disagree": 0}, "mean_difference": -0.005, "mean_absolute_difference_as_percent_of_the_mean_size": 2.3, "mean_absolute_difference_in_changes_between_members_as_percent_of_their_mean_size": 40.6}, "rev-vdW-DF2 against r²SCAN+rVV10": {"on_each_member's_sign": {"agree": 2, "disagree": 0}, "on_each_pair's_order": {"agree": 1, "disagree": 0}, "mean_difference": -0.255, "mean_absolute_difference_as_percent_of_the_mean_size": 9.0, "mean_absolute_difference_in_changes_between_members_as_percent_of_their_mean_size": 53.1}, "CCSD(T) on a cluster against r²SCAN+rVV10": {"on_each_member's_sign": {"agree": 2, "disagree": 0}, "on_each_pair's_order": {"agree": 1, "disagree": 0}, "mean_difference": 0.275, "mean_absolute_difference_as_percent_of_the_mean_size": 9.7, "mean_absolute_difference_in_changes_between_members_as_percent_of_their_mean_size": 65.6}, "RPBE against r²SCAN+rVV10": {"on_each_member's_sign": {"agree": 2, "disagree": 0}, "on_each_pair's_order": {"agree": 1, "disagree": 0}, "mean_difference": -0.315, "mean_absolute_difference_as_percent_of_the_mean_size": 11.1, "mean_absolute_difference_in_changes_between_members_as_percent_of_their_mean_size": 78.1}, "ωB97M-V on a cluster against r²SCAN+rVV10": {"on_each_member's_sign": {"agree": 2, "disagree": 0}, "on_each_pair's_order": {"agree": 1, "disagree": 0}, "mean_difference": 0.26, "mean_absolute_difference_as_percent_of_the_mean_size": 9.2, "mean_absolute_difference_in_changes_between_members_as_percent_of_their_mean_size": 62.5}}}, {"quantity": "the largest rise on the whole way from the reactants to the products, any desorption included, in eV", "methods_and_checks": ["Plane-wave PAW DFT on slabs in VASP 6.6.1, with no zero-point terms. A learned potential proposed the structures, r²SCAN+rVV10 converged them, and any other method is a single point on those. This sort of step hasn't been checked against measurements. Where 17 of our saddles' energies from the gas were set against experiments, mostly for small molecules on silicon and metals, r²SCAN+rVV10 was off by 0.38 eV on average (70% of their mean size), and too low in 16. On the same structures the error was 0.30 eV (55%) in rev-vdW-DF2, 0.28 eV (51%) in RPBE. These checks, and any counts of repeated searches, are from calculations in our DFT code, another code. On our DFT code's structures for 81 cases, VASP's barriers and energies differed from that code's by a mean 0.016 eV in r²SCAN+rVV10 (1.4% of their mean size), by 0.009 eV or less in HSE06-D3(BJ) and RPBE (under 1%), and by 0.031 eV in rev-vdW-DF2 (3%). In the 38 quickest of 64 cases that were repeated whole, r²SCAN+rVV10's values differed by a median 0.013 eV (1%). But three of those searches ended with another path or site, and had values up to fourfold, or 1.5 eV, apart. RPBE has no dispersion term, so can put a state that dispersion binds, as it does a large adsorbed molecule, far too high. The methods' agreement is therefore also counted without it. A value “on a cluster” is a hybrid's on the slab, corrected to the named method on a cluster that is cut from it, and so isn't independent of that hybrid's."], "members": [{"member": "at two bonded surface atoms (Ge–SiCl₃ and Ge–H)", "note": "Its own record lists a doubt. Its saddle is very loose, or another motion's.", "r²SCAN+rVV10": 2.67, "CCSD(T) on a cluster": 2.84, "HSE06-D3(BJ)": 2.6, "rev-vdW-DF2": 2.33, "RPBE": 2.23, "ωB97M-V on a cluster": 2.83}, {"member": "at two bonded surface atoms (Si–SiCl₃ and Si–H)", "r²SCAN+rVV10": 2.99, "CCSD(T) on a cluster": 3.37, "HSE06-D3(BJ)": 3.05, "rev-vdW-DF2": 2.82, "RPBE": 2.8, "ωB97M-V on a cluster": 3.35}], "agreement": {"margin": 0.03, "all methods but CCSD(T) on a cluster and RPBE and ωB97M-V on a cluster": {"on_each_member's_sign": {"agree": 2, "disagree": 0}, "on_each_pair's_order": {"agree": 1, "disagree": 0}}, "all methods": {"on_each_member's_sign": {"agree": 2, "disagree": 0}, "on_each_pair's_order": {"agree": 1, "disagree": 0}}, "HSE06-D3(BJ) against r²SCAN+rVV10": {"on_each_member's_sign": {"agree": 2, "disagree": 0}, "on_each_pair's_order": {"agree": 1, "disagree": 0}, "mean_difference": -0.005, "mean_absolute_difference_as_percent_of_the_mean_size": 2.3, "mean_absolute_difference_in_changes_between_members_as_percent_of_their_mean_size": 40.6}, "rev-vdW-DF2 against r²SCAN+rVV10": {"on_each_member's_sign": {"agree": 2, "disagree": 0}, "on_each_pair's_order": {"agree": 1, "disagree": 0}, "mean_difference": -0.255, "mean_absolute_difference_as_percent_of_the_mean_size": 9.0, "mean_absolute_difference_in_changes_between_members_as_percent_of_their_mean_size": 53.1}, "CCSD(T) on a cluster against r²SCAN+rVV10": {"on_each_member's_sign": {"agree": 2, "disagree": 0}, "on_each_pair's_order": {"agree": 1, "disagree": 0}, "mean_difference": 0.275, "mean_absolute_difference_as_percent_of_the_mean_size": 9.7, "mean_absolute_difference_in_changes_between_members_as_percent_of_their_mean_size": 65.6}, "RPBE against r²SCAN+rVV10": {"on_each_member's_sign": {"agree": 2, "disagree": 0}, "on_each_pair's_order": {"agree": 1, "disagree": 0}, "mean_difference": -0.315, "mean_absolute_difference_as_percent_of_the_mean_size": 11.1, "mean_absolute_difference_in_changes_between_members_as_percent_of_their_mean_size": 78.1}, "ωB97M-V on a cluster against r²SCAN+rVV10": {"on_each_member's_sign": {"agree": 2, "disagree": 0}, "on_each_pair's_order": {"agree": 1, "disagree": 0}, "mean_difference": 0.26, "mean_absolute_difference_as_percent_of_the_mean_size": 9.2, "mean_absolute_difference_in_changes_between_members_as_percent_of_their_mean_size": 62.5}}}, {"quantity": "the reaction energy, in eV", "methods_and_checks": ["Plane-wave PAW DFT on slabs in VASP 6.6.1, with no zero-point terms. A learned potential proposed the structures, r²SCAN+rVV10 converged them, and any other method is a single point on those. This sort of step hasn't been checked against measurements. Where 17 of our saddles' energies from the gas were set against experiments, mostly for small molecules on silicon and metals, r²SCAN+rVV10 was off by 0.38 eV on average (70% of their mean size), and too low in 16. On the same structures the error was 0.30 eV (55%) in rev-vdW-DF2, 0.28 eV (51%) in RPBE. These checks, and any counts of repeated searches, are from calculations in our DFT code, another code. On our DFT code's structures for 81 cases, VASP's barriers and energies differed from that code's by a mean 0.016 eV in r²SCAN+rVV10 (1.4% of their mean size), by 0.009 eV or less in HSE06-D3(BJ) and RPBE (under 1%), and by 0.031 eV in rev-vdW-DF2 (3%). In the 38 quickest of 64 cases that were repeated whole, r²SCAN+rVV10's values differed by a median 0.013 eV (1%). But three of those searches ended with another path or site, and had values up to fourfold, or 1.5 eV, apart. RPBE has no dispersion term, so can put a state that dispersion binds, as it does a large adsorbed molecule, far too high. The methods' agreement is therefore also counted without it. A value “on a cluster” is a hybrid's on the slab, corrected to the named method on a cluster that is cut from it, and so isn't independent of that hybrid's."], "members": [{"member": "at two bonded surface atoms (Ge–SiCl₃ and Ge–H)", "note": "Its own record lists a doubt.", "r²SCAN+rVV10": 2.36, "CCSD(T) on a cluster": 2.41, "HSE06-D3(BJ)": 2.38, "rev-vdW-DF2": 2.23, "RPBE": 1.79, "ωB97M-V on a cluster": 2.53}, {"member": "at two bonded surface atoms (Si–SiCl₃ and Si–H)", "r²SCAN+rVV10": 2.48, "CCSD(T) on a cluster": 2.57, "HSE06-D3(BJ)": 2.48, "rev-vdW-DF2": 2.37, "RPBE": 1.88, "ωB97M-V on a cluster": 2.64}], "agreement": {"margin": 0.03, "all methods but CCSD(T) on a cluster and RPBE and ωB97M-V on a cluster": {"on_each_member's_sign": {"agree": 2, "disagree": 0}, "on_each_pair's_order": {"agree": 1, "disagree": 0}}, "all methods": {"on_each_member's_sign": {"agree": 2, "disagree": 0}, "on_each_pair's_order": {"agree": 1, "disagree": 0}}, "HSE06-D3(BJ) against r²SCAN+rVV10": {"on_each_member's_sign": {"agree": 2, "disagree": 0}, "on_each_pair's_order": {"agree": 1, "disagree": 0}, "mean_difference": 0.01, "mean_absolute_difference_as_percent_of_the_mean_size": 0.4, "mean_absolute_difference_in_changes_between_members_as_percent_of_their_mean_size": 16.7}, "rev-vdW-DF2 against r²SCAN+rVV10": {"on_each_member's_sign": {"agree": 2, "disagree": 0}, "on_each_pair's_order": {"agree": 1, "disagree": 0}, "mean_difference": -0.12, "mean_absolute_difference_as_percent_of_the_mean_size": 5.0, "mean_absolute_difference_in_changes_between_members_as_percent_of_their_mean_size": 16.7}, "CCSD(T) on a cluster against r²SCAN+rVV10": {"on_each_member's_sign": {"agree": 2, "disagree": 0}, "on_each_pair's_order": {"agree": 1, "disagree": 0}, "mean_difference": 0.07, "mean_absolute_difference_as_percent_of_the_mean_size": 2.9, "mean_absolute_difference_in_changes_between_members_as_percent_of_their_mean_size": 33.3}, "RPBE against r²SCAN+rVV10": {"on_each_member's_sign": {"agree": 2, "disagree": 0}, "on_each_pair's_order": {"agree": 1, "disagree": 0}, "mean_difference": -0.585, "mean_absolute_difference_as_percent_of_the_mean_size": 24.2, "mean_absolute_difference_in_changes_between_members_as_percent_of_their_mean_size": 25.0}, "ωB97M-V on a cluster against r²SCAN+rVV10": {"on_each_member's_sign": {"agree": 2, "disagree": 0}, "on_each_pair's_order": {"agree": 1, "disagree": 0}, "mean_difference": 0.165, "mean_absolute_difference_as_percent_of_the_mean_size": 6.8, "mean_absolute_difference_in_changes_between_members_as_percent_of_their_mean_size": 8.3}}}]}